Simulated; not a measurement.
{"formula": "CaCuMnTe3", "space_group": "P2_1/m", "property": "magnetic moments under pressure", "method": {"name": "r²SCAN+rVV10, from cells of slightly less and more volume with the shape and atoms relaxed, at 0 K", "program": "dft", "known_error": "In our tests of r²SCAN on three strongly magnetic metals, the net moment's fall with pressure was within 12% of the measured one in two of them, but three times too small in YFe₂, and in 29 crystals whose d ln m/d ln V was 1 or more, another meta-GGA found no magnetic order in half, and typically differed by a factor of two in the rest."}, "notes": ["The values leave out spin–orbit coupling.", "The remaining notes are on the crystal's structure and ground state.", "r²SCAN+rVV10 can give a metal moments that are too large, or that the real one lacks, and can choose the wrong order."], "caution": "The crystal's structure or ground state is in some doubt; see the notes after the results.", "structure": {"cell": {"a": 7.545, "b": 4.068, "c": 10.189, "beta": 102.44}, "sites": [["Ca", "2e", 0.2412, 0.25, 0.3101], ["Cu", "2e", 0.0642, 0.25, 0.5819], ["Mn", "2e", 0.6776, 0.25, 0.1561], ["Te", "2e", 0.0699, 0.25, 0.8414], ["Te", "2e", 0.5837, 0.25, 0.8638], ["Te", "2e", 0.7242, 0.25, 0.4467]], "relaxed_in": "r²SCAN+rVV10", "starting_structure": "a calculated one from the Open Quantum Materials Database"}, "values": {"log_moment_slope_with_log_volume": 0.34, "hydrostatic_bulk_modulus_GPa": 38.4}, "ground_state": {"method": "r²SCAN+rVV10", "program": "dft", "energy_above_hull_meV_per_atom": 82, "magnetic_order": "ferromagnetic", "kind_of_order_is_decided_in_this_method": false}, "notes_on_the_results": {"notes": ["With 2% less and more volume (steps of 0.02 in ln V), and the shape and atoms relaxed, in the same magnetic order, the pressure changes by +0.81 and −0.73 GPa, which is a bulk modulus of 38.4 GPa. Each 1% of volume changes a by 0.48%, b by 0.10% and c by 0.41%, and the angles too.", "The integral of the spin density's size, which is 0.80 μB per atom, changes by −0.75% when squeezed and by +0.61% when stretched, so d ln m/d ln V is 0.34. The net moment changes by −0.002 and +0.015 μB per formula unit.", "The remaining notes are on the crystal's structure and ground state.", "The magnetic order is undecided, since the lowest states are too close to rank with confidence."]}, "run_times": {"this_property": ["r²SCAN+rVV10 relaxation in a fixed cell, 9 runs (12 atoms, 300 k-points, spin-polarised): from 31 s (2 steps) to 2.9 min (4 steps) on 16 vCPUs, summing to 12 min."]}}